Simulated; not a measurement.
{"formula": "CH5PO3N2", "space_group": "P-1", "property": "band gap under pressure", "method": {"name": "r²SCAN+rVV10, from cells of slightly less and more volume with the shape and atoms relaxed, at 0 K", "program": "dft", "known_error": "In our tests of r²SCAN on nine mostly stiff crystals without moments, the gap's dE/d ln V was on average 1.0 eV from the measured one and its dE/dP 7 meV per GPa, though a soft crystal's error per GPa can be many times that."}, "notes": ["Its molecules, chains or layers are only weakly bound to one another, so the modulus, and any slope per GPa, is rough.", "The remaining notes are on the crystal's structure and ground state.", "In a crystal of molecules, the gap in r²SCAN+rVV10 was typically 35 to 45% narrower than by G₀W₀ in our tests."], "structure": {"cell": {"a": 4.781, "b": 5.879, "c": 7.787, "alpha": 100.25, "beta": 94.44, "gamma": 103.97}, "sites": [["C", "2i", 0.1051, 0.2798, 0.2081], ["H", "2i", 0.1156, 1.0258, 0.7202], ["H", "2i", 0.2129, 0.7642, 0.635], ["H", "2i", 0.2716, 0.0066, 0.0992], ["H", "2i", 0.4248, 0.285, 0.0488], ["H", "2i", 0.4035, 0.3296, 0.6108], ["P", "2i", 0.1637, 0.6073, 0.2503], ["O", "2i", 0.1072, 0.3358, 0.6926], ["O", "2i", 0.2841, 0.6965, 0.0965], ["O", "2i", 0.4012, 0.6854, 0.4191], ["N", "2i", 0.0951, 0.8472, 0.7159], ["N", "2i", 0.2777, 0.1849, 0.1123]], "relaxed_in": "r²SCAN+rVV10", "starting_structure": "a measured one from the Crystallography Open Database"}, "values": {"gap_slope_with_pressure_meV_per_GPa": -69.0, "gap_slope_with_log_volume_eV": 1.07, "least_direct_gap_slope_with_log_volume_eV": 1.07, "hydrostatic_bulk_modulus_GPa": 15.5}, "ground_state": {"method": "r²SCAN+rVV10", "program": "dft", "energy_above_hull_meV_per_atom": 95, "band_gap_eV": 4.68, "magnetic_order": "none"}, "notes_on_the_results": {"notes": ["With 2% less and more volume (steps of 0.02 in ln V), and the shape and atoms relaxed, the pressure changes by +0.35 and −0.27 GPa, which is a bulk modulus of 15.5 GPa. Each 1% of volume changes a by 0.23%, b by 0.06% and c by 0.36%, and the angles too.", "The r²SCAN+rVV10 gap changes by −19 meV when squeezed and by +24 meV when stretched, so dE/d ln V is 1.07 eV and dE/dP is −69.0 meV per GPa.", "The gap stays direct, so the least direct gap has nearly the same slope.", "The remaining notes are on the crystal's structure and ground state.", "Its volume ends 8% smaller than in the measured structure from which it began. The calculation leaves out thermal and zero-point expansion."]}, "run_times": {"this_property": ["r²SCAN+rVV10 relaxation in a fixed cell, 11 runs (24 atoms, 192 k-points): from 9 s (1 step) to 56 s (7 steps) on 16 vCPUs, summing to 6.2 min.", "r²SCAN+rVV10 single point with band energies, 3 runs (24 atoms, bands at 109 k-points): from 9 s (60 k-points) to 17 s (48 k-points) on 16 vCPUs (Intel Xeon), summing to 38 s.", "Together these used 1.8 vCPU-hours."]}}